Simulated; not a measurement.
{"material": "amorphous Si₇₂H₂₂N₆ at 1.981 g/cm³", "family": "covalent amorphous films", "design": {"base": "Si", "second": "H", "second_percent": 22, "third": "N", "third_percent": 6, "fourth": null, "fourth_percent": 0, "packing": 87}, "nominal_atomic_percent": {"H": 22.0, "N": 6.0, "Si": 72.0}, "method": "One cell of this glass, which learned potentials quenched from the melt and DFT then relaxed. One cell's values scatter about the glass's. Springs hindered gas molecules from forming while it was hot, and where there is Si they also hinder any O from bonding to C or H. The density is an input. So fast a quench leaves far more dangling bonds than a real film has, and the composition may really crystallise or unmix. VASP then calculated the cells in r²SCAN+rVV10 at one k-point, without spin. A learned potential proposes how the ions follow a strain or a field, and directions in which it slides are pinned. That can leave one cell's modulus a fifth too high. The moduli are Voigt's averages, an upper bound. Neighbours are counted within 0.4 Å of the sum of their covalent radii but not across four-membered rings, and their means are over the atoms other than hydrogen. The mean bond length averages each kind of bond's median, and leaves out bonds to hydrogen. The formation energy is from the elements' crystals and molecules, with no correction. The electrons' responses are plain r²SCAN's. The spectrum is of independent electrons on a finer mesh, with the empty bands raised by HSE06's shift. The index is at 633 nm, from ε∞ in a finite field, with that spectrum's dispersion.", "check_against_measurements": {"summary": "Against measurements on deposited films, at their measured densities, this method's mean error, and its root-mean-square error in a change, were: Young's modulus 15% high and 31% (9 cases, and 4 with no value); index 31% high and 76% (10 cases, and 7 with no value); dielectric constant κ 4% low and 23% (13 cases, and 1 with no value). Over amorphous materials of all sorts, they were 1% high and 2% for 50 bond lengths, and 1% high and 13% for 53 coordination numbers. The index did no better than predicting no change. No formation energy or thermal conductivity was compared.", "properties": {"Young's modulus": {"bar": "missed, with an error in a change of 31%, against a bar of 22% and 143% for predicting no change", "least_change_taken_as_resolved": "37%"}, "dielectric constant κ": {"bar": "missed, with an error in a change of 23%, against a bar of 15% and 40% for predicting no change", "least_change_taken_as_resolved": "27%"}, "mean bond length": {"bar": "missed, with an error in a change of 2.7% among films, against a bar of 2% and 22% for predicting no change", "least_change_taken_as_resolved": "4%"}, "mean coordination number": {"bar": "missed, with an error in a change of 13% (15% among films), against a bar of 10% and 69% for predicting no change", "least_change_taken_as_resolved": "17%"}}, "failed": {"refractive index": "an error in a change of 76%, against a bar of 3.5% and 18% for predicting no change"}}, "atoms_in_the_cell": {"H": 27, "N": 7, "Si": 87}, "density_g_per_cm3": 1.981, "youngs_modulus_gpa": 66.224, "mean_coordination": 3.883, "mean_bond_length_angstrom": 2.293, "formation_energy_ev_per_atom": 0.149, "pressure_gpa": -0.201, "bulk_modulus_gpa": 42.585, "shear_modulus_gpa": 26.686, "hse06_gap_between_levels_at_gamma_ev": 0.28, "failures": ["It gave no response to a field. Its ε∞ was very uneven or far too large, as a level in the gap can make it, and is left out."], "structure_from_the_learned_potential": {"cubic_cell_side_angstrom": 12.913, "positions_angstrom": {"H": [[7.818, 6.502, 5.373], [8.78, 5.256, 6.839], [8.341, 4.792, 4.315], [3.966, 2.008, 7.316], [4.984, 12.348, 2.601], [7.831, 6.996, 1.595], [5.508, 0.814, 7.727], [2.521, 8.068, 9.99], [7.048, 1.469, 3.075], [6.121, 5.674, 12.865], [8.112, 0.989, 8.894], [8.087, 7.652, 4.238], [7.59, 3.249, 0.612], [7.78, 11.574, 10.175], [7.292, 12.801, 0.326], [8.289, 6.41, 11.987], [5.8, 5.458, 3.233], [7.809, 1.173, 11.248], [4.276, 2.989, 12.32], [3.358, 4.699, 7.815], [6.258, 4.213, 6.994], [10.673, 1.035, 9.573], [6.342, 2.422, 9.769], [4.268, 4.616, 10.244], [4.587, 2.247, 2.328], [6.187, 0.067, 10.987], [6.794, 2.747, 5.127]], "N": [[7.959, 7.496, 5.232], [3.43, 2.783, 11.803], [1.747, 4.949, 0.094], [6.304, 6.359, 10.359], [11.497, 11.805, 8.31], [3.952, 12.499, 6.055], [6.613, 8.238, 12.531]], "Si": [[11.056, 3.356, 3.785], [7.751, 2.033, 10.046], [3.646, 7.707, 9.075], [2.106, 10.97, 8.566], [4.773, 12.567, 10.889], [1.405, 12.753, 4.185], [5.334, 9.263, 9.496], [10.966, 7.085, 0.552], [3.374, 7.983, 12.852], [1.61, 4.208, 5.227], [0.894, 10.317, 10.473], [12.469, 3.223, 1.965], [9.187, 5.864, 1.484], [3.1, 1.045, 6.594], [10.105, 5.762, 7.312], [2.978, 11.285, 5.218], [10.892, 12.478, 9.807], [12.693, 12.207, 11.211], [0.746, 9.013, 2.806], [7.42, 6.661, 9.026], [3.861, 11.673, 1.877], [12.022, 8.894, 9.871], [10.33, 9.299, 0.085], [7.487, 1.598, 4.49], [2.867, 7.548, 6.905], [7.288, 8.872, 8.258], [11.265, 10.108, 7.926], [3.24, 9.837, 3.241], [2.179, 1.976, 4.746], [7.254, 12.586, 5.804], [4.862, 5.779, 9.542], [10.799, 2.467, 0.506], [0.735, 10.715, 1.223], [8.887, 3.868, 0.171], [1.538, 6.576, 12.35], [5.226, 9.021, 11.834], [6.847, 8.428, 1.331], [12.273, 4.572, 5.317], [4.906, 7.093, 5.834], [10.478, 1.66, 6.978], [11.306, 3.427, 11.349], [1.461, 2.001, 1.351], [11.493, 3.916, 7.417], [1.162, 1.003, 10.191], [3.326, 1.421, 10.786], [0.373, 4.834, 8.776], [9.141, 3.805, 10.598], [0.256, 7.235, 1.334], [4.541, 8.156, 2.155], [2.167, 9.962, 12.421], [11.711, 11.346, 0.252], [0.508, 3.187, 10.444], [9.82, 1.583, 4.699], [9.628, 5.212, 3.674], [11.157, 5.86, 11.431], [8.613, 10.01, 1.525], [10.954, 6.566, 5.13], [4.618, 6.298, 3.601], [5.928, 5.592, 7.46], [10.512, 12.513, 3.587], [3.227, 2.673, 2.784], [8.937, 10.438, 7.566], [12.321, 12.039, 5.015], [9.077, 11.362, 10.886], [1.394, 0.242, 8.007], [6.775, 8.567, 5.965], [5.342, 12.383, 7.104], [12.143, 0.04, 7.152], [6.833, 6.618, 11.955], [10.465, 0.157, 1.239], [1.86, 3.368, 12.346], [8.573, 12.028, 0.272], [9.785, 9.081, 10.774], [2.11, 5.284, 7.23], [2.755, 4.893, 3.312], [0.086, 6.688, 10.312], [9.531, 5.962, 9.647], [8.787, 12.888, 7.527], [4.414, 11.286, 8.975], [8.054, 10.453, 5.324], [9.675, 10.274, 3.628], [1.762, 12.667, 1.898], [12.513, 9.904, 5.964], [1.862, 9.702, 6.61], [11.604, 8.735, 4.217], [1.035, 5.106, 1.715], [4.257, 11.056, 12.585]]}}, "structure_relaxed_by_dft": {"cubic_cell_side_angstrom": 12.913, "positions_angstrom": {"H": [[7.918, 6.382, 5.52], [8.772, 5.574, 7.113], [8.392, 4.72, 4.469], [4.014, 1.917, 7.436], [5.022, 12.383, 2.592], [7.556, 7.173, 1.833], [5.688, 0.782, 7.656], [2.515, 8.13, 9.956], [7.139, 1.306, 2.906], [5.794, 5.685, 12.88], [7.44, 2.861, 8.286], [7.991, 7.39, 4.215], [7.654, 3.285, 0.709], [7.744, 11.411, 10.1], [7.316, 12.783, 0.2], [8.098, 6.137, 12.247], [5.773, 5.441, 3.21], [7.908, 1.097, 9.861], [4.284, 3.003, 12.196], [3.38, 4.733, 7.8], [6.177, 4.231, 6.93], [10.605, 0.979, 9.652], [6.234, 2.77, 10.354], [4.119, 4.634, 10.236], [4.599, 2.272, 2.339], [6.22, 0.224, 11.019], [6.619, 2.546, 4.927]], "N": [[7.94, 7.354, 5.23], [3.397, 2.7, 11.803], [1.763, 4.928, 0.122], [6.262, 6.281, 10.386], [11.529, 11.779, 8.338], [3.959, 12.51, 6.068], [6.632, 8.189, 12.526]], "Si": [[11.079, 3.241, 3.897], [7.574, 2.541, 9.73], [3.63, 7.71, 9.059], [2.145, 11.011, 8.55], [4.868, 12.559, 10.855], [1.412, 12.776, 4.19], [5.362, 9.231, 9.466], [11.081, 7.086, 0.679], [3.397, 7.994, 12.86], [1.583, 4.199, 5.258], [0.961, 10.303, 10.458], [12.48, 3.204, 2.051], [9.417, 5.732, 1.631], [3.106, 1.044, 6.644], [10.16, 5.959, 7.546], [2.982, 11.308, 5.213], [10.854, 12.423, 9.821], [12.662, 12.129, 11.209], [0.843, 9.044, 2.857], [7.397, 6.612, 9.056], [3.908, 11.708, 1.85], [12.131, 8.843, 9.846], [10.297, 9.21, 0.055], [7.443, 1.442, 4.358], [2.837, 7.557, 6.886], [7.299, 8.811, 8.209], [11.351, 10.069, 7.923], [3.286, 9.878, 3.244], [2.22, 1.979, 4.781], [7.228, 12.403, 5.645], [4.793, 5.768, 9.554], [10.888, 2.429, 0.524], [0.759, 10.708, 1.238], [8.97, 3.843, 0.249], [1.613, 6.562, 12.37], [5.258, 8.997, 11.808], [6.828, 8.452, 1.337], [12.237, 4.519, 5.44], [4.869, 7.076, 5.817], [10.385, 1.658, 7.062], [11.301, 3.433, 11.375], [1.466, 2.006, 1.409], [11.421, 3.994, 7.576], [1.069, 0.951, 10.234], [3.238, 1.235, 10.972], [0.405, 4.841, 8.82], [9.141, 3.998, 10.718], [0.384, 7.284, 1.375], [4.533, 8.184, 2.167], [2.202, 9.976, 12.428], [11.706, 11.249, 0.256], [0.49, 3.164, 10.475], [9.761, 1.461, 4.759], [9.689, 5.163, 3.862], [11.258, 5.846, 11.588], [8.605, 10.005, 1.473], [11.017, 6.571, 5.267], [4.601, 6.293, 3.588], [5.877, 5.586, 7.47], [10.508, 12.488, 3.532], [3.249, 2.692, 2.819], [9.033, 10.276, 7.488], [12.312, 12.088, 5.001], [9.059, 11.23, 10.794], [1.355, 0.26, 8.016], [6.773, 8.464, 5.926], [5.4, 12.358, 7.052], [12.089, 0.056, 7.153], [6.689, 6.523, 12.024], [10.473, 0.119, 1.174], [1.832, 3.339, 12.383], [8.587, 11.992, 0.175], [9.876, 8.948, 10.701], [2.104, 5.295, 7.245], [2.724, 4.908, 3.347], [0.159, 6.651, 10.376], [9.565, 6.374, 9.903], [9.028, 12.62, 7.068], [4.481, 11.279, 8.933], [8.112, 10.3, 5.259], [9.725, 10.228, 3.556], [1.793, 12.676, 1.893], [12.536, 9.944, 5.934], [1.873, 9.724, 6.598], [11.658, 8.717, 4.198], [1.042, 5.115, 1.749], [4.313, 11.059, 12.563]]}}, "run_times": ["melt and quenches on learned NEPs in LAMMPS, and an anneal on PET-MAD-S 1.6, 6 runs (115 to 121 atoms): 4,624 to 5,620 s each on 4 vCPUs (AMD EPYC, Intel Xeon).", "r²SCAN+rVV10 relaxation in VASP, 6 runs (115 to 121 atoms): 494 to 1,810 s each on 16 vCPUs (AMD EPYC, Intel Xeon).", "r²SCAN response to a field in VASP, with no result, 2 runs: 69 to 113 s each on 16 vCPUs (Intel Xeon).", "r²SCAN+rVV10 elastic constants in VASP, 6 runs (115 to 121 atoms): 899 to 2,186 s each on 16 vCPUs (AMD EPYC, Intel Xeon).", "HSE06 levels in VASP, 4 runs (115 to 121 atoms): 80 to 1,354 s each on 16 vCPUs (AMD EPYC).", "r²SCAN optical spectrum in VASP, 4 runs (115 to 121 atoms): 634 to 1,007 s each on 16 vCPUs (AMD EPYC).", "r²SCAN response to a field in VASP, 2 runs (115 to 121 atoms): 2,473 to 3,291 s each on 16 vCPUs (AMD EPYC).", "r²SCAN+rVV10 force constants in VASP, 2 runs (115 to 121 atoms): 922 to 1,337 s each on 16 vCPUs (AMD EPYC)."]}